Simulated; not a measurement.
{"formula": "Ba2P2S6", "space_group": "P2_1/c", "property": "lattice thermal conductivity", "of": {"temperature_K": 600}, "method": {"name": "the phonons' Boltzmann equation with three-phonon, four-phonon and isotope scattering, and wave-like tunnelling between branches, on forces from r²SCAN+rVV10", "program": "The DFT code, phono3py 4.13 and FourPhonon 1.3, with our own scripts for the force constants", "known_error": "In our test of r²SCAN near 300 K on 7 crystals with such strongly damped phonons, it was typically a factor of 1.4 from the measured value, and mostly too low."}, "notes": ["The conductivity is a mean over directions, for the perfect lattice as it is at 0 K, whether or not that survives to this temperature.", "The force constants were fitted to the forces in 70 randomly displaced supercells, with Born charges found by perturbation theory with r²SCAN.", "The strongest bonds set the cubic forces' share, which says little of a loosely held atom.", "The carriers' medians are weighted by the heat that each mode carries, and that of the free path needn't be the product of the other two. These medians follow whichever modes still carry the heat, so more scattering can raise them.", "Branches are counted from the lowest at each wavevector.", "The phonons' mesh has 315 wavevectors, and a listed mode's share of the heat is that of all its equivalent wavevectors together. The modes nearest Γ also stand for the longer waves that the mesh misses, so their shares, and those of the lowest frequencies, depend on the mesh.", "Tunnelling between branches is in the conductivity, and is left out of the shares of the heat and of the medians.", "The grains' walls are taken to scatter every phonon. The values by axis within one grain have the bulk crystal's tunnelling.", "An element's sites are numbered in the order in which the structure lists them.", "Wavevectors q are in the reciprocal axes of the conventional cell.", "The remaining notes are on the crystal's structure and ground state.", "The gap in r²SCAN+rVV10 is typically 20 to 30% too narrow, by our tests."], "caution": "Some of these results are doubtful; see the notes after them.", "structure": {"cell": {"a": 6.738, "b": 7.568, "c": 11.951, "beta": 123.17}, "sites": [["Ba", "4e", 0.2103, 0.0932, 0.2497], ["P", "4e", 0.1067, 0.6154, 0.061], ["S", "4e", 0.1369, 0.2054, 0.9622], ["S", "4e", 0.283, 0.7023, 0.9784], ["S", "4e", 0.3136, 0.5265, 0.2508]], "relaxed_in": "r²SCAN+rVV10", "starting_structure": "a measured one from the Crystallography Open Database"}, "values": {"conductivity_W_per_m_K": 0.77, "conductivity_by_axis_W_per_m_K": {"a": 0.75, "b": 0.61, "c": 0.97}, "principal_conductivities_W_per_m_K": [0.61, 0.72, 0.99], "isotopically_pure_conductivity_W_per_m_K": 0.77, "conductivity_in_100_nm_grains_W_per_m_K": 0.63, "conductivity_by_axis_within_one_100_nm_grain_W_per_m_K": {"a": 0.62, "b": 0.48, "c": 0.8}, "frequency_below_which_heat_is_carried_in_100_nm_grains_cm-1": {"50%": 32, "90%": 77}, "percent_of_heat_by_the_lowest_three_branches_in_100_nm_grains": 78, "lattice_thermal_diffusivity_mm2_per_s": 0.5, "isochoric_heat_capacity_MJ_per_m3_K": 1.56, "heat_carriers": {"median_free_path_nm": 19, "median_speed_km_per_s": 1.9, "median_lifetime_ps": 8.6, "percent_of_heat_capacity_that_carries_half_the_heat": 0.42}, "frequency_below_which_heat_is_carried_cm-1": {"50%": 28, "90%": 66}, "percent_of_heat_by_frequency_cm-1": {"0 to 20": 27, "20 to 40": 46, "40 to 60": 15, "60 to 80": 5, "80 to 100": 2, "100 to 120": 1, "over 120": 4}, "percent_of_heat_by_branch": {"1": 31, "2": 26, "3": 25, "4": 4, "5": 2, "6": 1, "7 to 60": 11}, "modes_that_carry_the_most_heat": [{"branch": 3, "at": "q = (0, 0, 1/5)", "equivalent_wavevectors": 2, "frequency_cm-1": 27, "speed_km_per_s": 3.9, "lifetime_ps": 19, "percent_of_heat": 4.3}, {"branch": 1, "at": "q = (0, 1/7, 0)", "equivalent_wavevectors": 2, "frequency_cm-1": 11, "speed_km_per_s": 1.7, "lifetime_ps": 82, "percent_of_heat": 3.8}, {"branch": 1, "at": "q = (1/9, 0, 0)", "equivalent_wavevectors": 2, "frequency_cm-1": 12, "speed_km_per_s": 1.8, "lifetime_ps": 68, "percent_of_heat": 3.1}, {"branch": 3, "at": "q = (1/9, 0, −1/5)", "equivalent_wavevectors": 2, "frequency_cm-1": 27, "speed_km_per_s": 4.2, "lifetime_ps": 12, "percent_of_heat": 3.0}, {"branch": 3, "at": "q = (0, 1/7, 0)", "equivalent_wavevectors": 2, "frequency_cm-1": 18, "speed_km_per_s": 2.6, "lifetime_ps": 24, "percent_of_heat": 2.6}, {"branch": 3, "at": "q = (1/9, 1/7, 0)", "equivalent_wavevectors": 4, "frequency_cm-1": 32, "speed_km_per_s": 3.3, "lifetime_ps": 8.7, "percent_of_heat": 2.5}, {"branch": 2, "at": "q = (1/9, 0, −1/5)", "equivalent_wavevectors": 2, "frequency_cm-1": 15, "speed_km_per_s": 2.5, "lifetime_ps": 27, "percent_of_heat": 2.4}, {"branch": 3, "at": "q = (0, 1/7, 1/5)", "equivalent_wavevectors": 4, "frequency_cm-1": 36, "speed_km_per_s": 3.2, "lifetime_ps": 8.9, "percent_of_heat": 2.3}], "heat_capacity_weighted_anharmonic_linewidth_percent_of_frequency": 5.1, "cubic_forces_at_classical_thermal_displacements_percent_of_harmonic": 23, "four_phonon_percent_of_heat_carrying_phonons_scattering": 13, "tunnelling_percent_of_conductivity": 20}, "ground_state": {"method": "r²SCAN+rVV10", "program": "dft", "energy_above_hull_meV_per_atom": 0, "magnetic_order": "none"}, "notes_on_the_results": {"notes": ["The direction of the lowest principal value lies along b.", "The conductivity would be 15% higher without four-phonon scattering, and unchanged in the relaxation-time approximation.", "Our own correction for the longest sound waves, which phono3py's mesh samples poorly, gives 15% of the conductivity.", "Tunnelling isn't calculated again for the mean values without four-phonon scattering, with one isotope of each element and in grains, but is held at 0.15 W/(m K).", "By the fitted force constants, the lowest optical mode at Γ is 51 cm⁻¹, with 78% of its kinetic energy on Ba and 20% on S; and the lowest mode of the waves that double the cell, at q = (1/2, 0, 0), is 33 cm⁻¹, moving the atoms mostly along b, with 58% of its kinetic energy on Ba, 32% on S (14% on S1 and 10% on S3) and 11% on P. Under 40 cm⁻¹ the fit can be off by tens of cm⁻¹, and can hide a weak instability.", "At 600 K its phonons are strongly damped. Heat then also shifts their frequencies, which is left out, and can change the value by a third or more.", "A separate calculation of its harmonic spectrum, by frozen waves, found no imaginary mode at its own wavevectors."]}, "run_times": {"this_property": ["Drawing of randomly displaced supercells: 2 s on 4 vCPUs (AMD EPYC).", "r²SCAN+rVV10 single point, 74 runs: from 8 s (60 atoms, 6 k-points) to 39 s (100 atoms, 9 k-points) on 16 vCPUs, summing to 22 min.", "r²SCAN DFPT permittivity and Born charges with their ground state (20 atoms, 24 k-points, further k-points of its own for the field's response): 24 s on 16 vCPUs (AMD EPYC).", "phono3py and FourPhonon, phonon Boltzmann transport with three-phonon scattering and randomly sampled four-phonon processes, after a fit of force constants to given forces (20 atoms, 315 three-phonon q-points): 4.7 min on 16 vCPUs (Intel Xeon).", "Together these used 7.3 vCPU-hours."]}}